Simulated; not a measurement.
{"formula": "Ti2O3", "space_group": "R-3c", "property": "the elastic constants, and the bulk, shear and Young's moduli", "method": {"name": "small strains, starting from the crystal as relaxed in LDA", "program": "our DFT code", "run_in": "LDA", "as_run": ["Our DFT code strained the relaxed crystal, in LDA."], "in_general": "The cell is strained slightly along each independent direction, its atoms are relaxed, and the elastic constants are read from the stresses, in the ground state's own method and magnetic order. The moduli are Hill's means for a dense polycrystal at 0 K. They say how a perfect crystal gives at first, and nothing of when it yields or breaks. Our DFT code, VASP or ABINIT gives the forces and stresses, and our own scripts fit the constants to them. Outside our DFT code they also relax the atoms, and they correct VASP's stress for its cutoff."}, "notes": ["Our DFT code strained the relaxed crystal, in LDA."], "values": {"bulk_modulus_in_GPa": 251, "shear_modulus_in_GPa": 92, "Young's_modulus_in_GPa": 247}, "structure": {"cell": {"a": 4.994, "c": 13.755}, "sites": [["Ti", "12c", 0, 0, 0.1543], ["O", "18e", 0.3114, 0, 0.25]], "relaxed_in": "LDA", "starting_structure": "a measured one from the Crystallography Open Database"}, "notes_on_the_results": {"notes": ["Elastic constants in GPa (atoms relaxed under strains of about 2%, x along a and y in the plane of a and b): C₁₁ = 377, C₁₂ = 201, C₁₃ = 188, C₃₃ = 354, C₄₄ = 99.9, C₁₄ = −7.9.", "A polycrystal, by Hill's mean: bulk modulus 251 GPa, shear modulus 92.4 GPa, Young's modulus 247 GPa, Poisson's ratio 0.34."]}, "run_times": {"this_calculation": ["Our DFT code, LDA relaxation in a fixed cell for the elastic constants, 4 runs (10 atoms, 14×14×14 k-mesh): from 47 s to 95 s (both of those: 5 steps) on 16 vCPUs, summing to 5.0 min."]}}